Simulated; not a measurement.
{"formula": "LuMoO4Br", "space_group": "P-1", "property": "electric field gradients and quadrupole couplings", "method": {"name": "r²SCAN", "program": "dft", "known_error": "In our tests on 74 crystals, 83 quadrupole couplings of various elements lay typically 10% from the measured ones, and within 25% four times in five, though small ones can be far off."}, "notes": ["The gradients are for atoms at rest. Vzz is the tensor's principal value of largest size. A coupling is the size of eQVzz/h, for the isotope's tabulated quadrupole moment Q (Stone, IAEA, INDC(NDS)-0833, 2021). A site's number counts its element's sites in the structure's order.", "Spin–orbit coupling is left out, which can move the gradients at and beside Lu. In our tests it moved some heavy elements' by next to nothing, and Bi's in Bi₂Se₃ by over half.", "The remaining notes are on the crystal's structure and ground state.", "The gap in r²SCAN is typically 20 to 30% too narrow, by our tests."], "caution": "Some of these results are doubtful; see the notes after them.", "values": {"sites": {"Lu1": {"Vzz_1e21_V_per_m2": -16.0, "asymmetry": 0.91, "isotope": "175Lu", "quadrupole_coupling_size_MHz": 1348, "highest_NQR_line_MHz": 263}, "Lu2": {"Vzz_1e21_V_per_m2": -16.2, "asymmetry": 0.61, "isotope": "175Lu", "quadrupole_coupling_size_MHz": 1370, "highest_NQR_line_MHz": 282}, "Mo1": {"Vzz_1e21_V_per_m2": 3.69, "asymmetry": 0.58, "isotope": "95Mo", "quadrupole_coupling_size_MHz": 1.96, "highest_NQR_line_MHz": 0.556}, "Mo2": {"Vzz_1e21_V_per_m2": -5.61, "asymmetry": 0.4, "isotope": "95Mo", "quadrupole_coupling_size_MHz": 2.98, "highest_NQR_line_MHz": 0.87}, "O1": {"Vzz_1e21_V_per_m2": -3.88, "asymmetry": 0.94, "isotope": "17O", "quadrupole_coupling_size_MHz": 2.4, "highest_NQR_line_MHz": 0.642}, "O2": {"Vzz_1e21_V_per_m2": -3.13, "asymmetry": 0.76, "isotope": "17O", "quadrupole_coupling_size_MHz": 1.94, "highest_NQR_line_MHz": 0.533}, "O3": {"Vzz_1e21_V_per_m2": 3.93, "asymmetry": 0.59, "isotope": "17O", "quadrupole_coupling_size_MHz": 2.43, "highest_NQR_line_MHz": 0.688}, "O4": {"Vzz_1e21_V_per_m2": 2.59, "asymmetry": 0.52, "isotope": "17O", "quadrupole_coupling_size_MHz": 1.6, "highest_NQR_line_MHz": 0.459}, "O5": {"Vzz_1e21_V_per_m2": 3.24, "asymmetry": 0.59, "isotope": "17O", "quadrupole_coupling_size_MHz": 2.0, "highest_NQR_line_MHz": 0.567}, "O6": {"Vzz_1e21_V_per_m2": 2.88, "asymmetry": 0.59, "isotope": "17O", "quadrupole_coupling_size_MHz": 1.78, "highest_NQR_line_MHz": 0.504}, "O7": {"Vzz_1e21_V_per_m2": 2.69, "asymmetry": 0.54, "isotope": "17O", "quadrupole_coupling_size_MHz": 1.67, "highest_NQR_line_MHz": 0.476}, "O8": {"Vzz_1e21_V_per_m2": 3.05, "asymmetry": 0.68, "isotope": "17O", "quadrupole_coupling_size_MHz": 1.89, "highest_NQR_line_MHz": 0.527}, "Br1": {"Vzz_1e21_V_per_m2": 9.62, "asymmetry": 0.39, "Vzz_axis": "at 37° to its shortest bond (to Lu)", "isotope": "79Br", "quadrupole_coupling_size_MHz": 71.8, "highest_NQR_line_MHz": 36.8}, "Br2": {"Vzz_1e21_V_per_m2": 14.4, "asymmetry": 0.19, "Vzz_axis": "at 19° to its shortest bond (to Lu)", "isotope": "79Br", "quadrupole_coupling_size_MHz": 107, "highest_NQR_line_MHz": 54.0}}}, "structure": {"cell": {"a": 6.898, "b": 7.149, "c": 10.682, "alpha": 102.41, "beta": 108.07, "gamma": 95.56}, "sites": [["Lu", "2i", 0.1231, 0.3335, 0.2339], ["Lu", "2i", 0.1693, 0.0949, 0.7308], ["Mo", "2i", 0.2249, 0.8171, 0.1342], ["Mo", "2i", 0.2713, 0.582, 0.6269], ["O", "2i", 0.0893, 0.0093, 0.1859], ["O", "2i", 0.1546, 0.625, 0.1992], ["O", "2i", 0.1569, 0.7754, 0.7043], ["O", "2i", 0.1517, 0.7365, 0.9571], ["O", "2i", 0.1669, 0.5006, 0.4477], ["O", "2i", 0.2295, 0.3877, 0.6969], ["O", "2i", 0.4622, 0.3468, 0.331], ["O", "2i", 0.4932, 0.8952, 0.204], ["Br", "2i", 0.2345, 0.9881, 0.4776], ["Br", "2i", 0.3132, 0.2782, 0.0148]], "relaxed_in": "r²SCAN", "starting_structure": "a calculated one from the Materials Project"}, "ground_state": {"method": "r²SCAN", "program": "dft", "energy_above_hull_meV_per_atom": 0, "magnetic_order": "none"}, "notes_on_the_results": {"notes": ["By Löwdin's projections, Br1's p orbital along the axis of Vzz holds 1.75 electrons, and the two across it 1.85 each on average; Br2's p orbital along the axis of Vzz holds 1.73 electrons, and the two across it 1.87 each on average. These counts move charge from anions to cations, so they compare only between sites with like neighbours, and to about 0.03 electron. In our tests an imbalance of under 0.2 electron followed the gradient poorly.", "Where the asymmetry is near 1, Vzz's sign and axis say little."]}, "run_times": {"this_property": ["r²SCAN single point with electric field gradients (28 atoms, 84 k-points): 24 s on 16 vCPUs (AMD EPYC).", "r²SCAN single point (28 atoms, 84 k-points): 31 s on 16 vCPUs (AMD EPYC).", "Together these used 15 vCPU-minutes."]}}